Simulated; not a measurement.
{"formula": "Co2ZnGa", "space_group": "P4/mmm", "property": "optical response and colour of a metal", "method": {"name": "r²SCAN", "program": "dft", "known_error": "In our tests on 21 metals, its reflectance near 633 nm missed the measured one by 4 percentage points in the median, but by 19 to 28 in copper, TiN and AuAl₂, and in an earlier test by 38 in VN."}, "notes": ["The spectrum is that of independent particles, without local fields or spin–orbit coupling. The free electrons' damping isn't calculated, but taken as 0.1 eV. The transitions between bands are smeared by 0.1 eV, and their lifetimes, which would smooth peaks and dips, are left out.", "A reflectance is a flat surface's at normal incidence, and the colour is that of its mirror reflection in daylight. They and ε are means over polarisations. The film is free-standing and has that mean ε, and the sunlight is AM1.5G. The sphere is far smaller than the wavelength, and a value for a range is a mean over photon energy.", "These are the figures of the magnetic order that is given, and can change much with that order. The plasma energy and colour can be far off if the moments are false. Its magnetic order, with its orbitals, has less symmetry than the structure, and so adds to any difference between polarisations. Domains, or warmth, would average that part out.", "The lowest plasmon is taken as the first energy at which ε₁ rises through zero with an ε₂ under 2, or under 5 if that zero is sharp. The strongest peak of energy loss can lie far higher. Over 8 eV ε₁ often grazes zero, so the plasmon can be many eV wide, and another zero could have counted. Its energy hasn't been tested against measurement.", "The remaining notes are on the crystal's structure and ground state.", "r²SCAN puts the magnetic metals Cr, Fe and Co too low in energy beside many of their compounds, so one that has been made can seem unstable, most of all where that element is among its competing phases.", "r²SCAN can give a metal moments that are too large, or that the real one lacks, and can choose the wrong order."], "caution": "The crystal's structure or ground state is in some doubt; see the notes after the results.", "values": {"unscreened_plasma_energy_of_free_electrons_eV": 4.0, "polarisation_of_plasmon_and_onset": "none, as they are those of the mean ε", "lowest_plasmon_eV": 16.75, "interband_onset_eV": null, "reflectance_percent": {"450 nm": 48, "550 nm": 52, "633 nm": 54, "650 nm": 54}, "permittivity_at_633_nm": {"ε1": 0.63, "ε2": 21}, "interband_ε2": {"0.5 eV": 26, "0.75 eV": 30, "1 eV": 30, "1.25 eV": 26, "1.5 eV": 26, "2 eV": 20, "3 eV": 11, "5 eV": 11}, "colour_CIELAB": {"L*": 78, "a*": 0, "b*": 4, "C*": 4}, "sunlight_absorbed_by_an_opaque_piece_percent": 45, "daylight_through_a_10_nm_film_percent": 24, "width_of_hyperbolic_range_eV": null, "absorption_of_a_small_sphere_in_water_um2_per_um3": {"400 to 700 nm": 17, "700 to 1350 nm": 5.3}, "mean_interband_ε2_from_800_to_2500_nm": 28}, "structure": {"cell": {"a": 2.896, "c": 5.623}, "sites": [["Co", "2g", 0, 0, 0.2548], ["Zn", "1c", 0.5, 0.5, 0], ["Ga", "1d", 0.5, 0.5, 0.5]], "relaxed_in": "r²SCAN", "starting_structure": "a calculated one from the Open Quantum Materials Database"}, "ground_state": {"method": "r²SCAN", "program": "dft", "energy_above_hull_meV_per_atom": 62, "magnetic_order": "antiferromagnetic"}, "notes_on_the_results": {"notes": ["The free electrons' plasma energy is 4.00 eV (4.1 across c and 3.9 along c). The mean ε₁ first rises through zero at 0.74 eV, but with an ε₂ of 34 that is too damped to count as a plasmon. The lowest zero that is sharp, or has little loss, is the plasmon at 16.75 eV.", "Up to 8 eV, the mean ε₂ of the transitions between bands has local peaks of 32 at 0.8 eV, 13 at 5.2 eV and 11 at 6.8 eV. It is already over 1 at 0.3 eV, the lowest energy that is looked at, so no onset is given. A clear window, in which it stays under 1 just above the plasmon, is looked for only where the plasmon lies under 5 eV.", "At 633 nm, by axis, ε is 1.8 + 22i across c and −1.7 + 18i along c.", "Between 0.5 and 5 eV, a small sphere of it in water absorbs with its most prominent peak at 3.72 eV, where its cross-section for each volume is 44 μm² per μm³ and ε is −0.69 + 6.7i for the polarisation that absorbs most. The sphere's plasmon needs ε₁ near −3.5 and a small ε₂.", "From 2.24 eV to 3.79 eV, ε₁ is negative for one polarisation and positive for another, and that is the widest of several such stretches. But to count as hyperbolic it has to be larger in size than ε₂ in both, and no such range is 0.05 eV wide. Within that stretch it comes nearest at 3.67 eV, where ε is −0.42 + 7.4i across c and 1.1 + 7.5i along c.", "The order of its spins splits polarisations that the structure makes alike, so its contrast between polarisations and any hyperbolic range may owe something to that order, and aren't given as values.", "The remaining notes are on the crystal's structure and ground state.", "Another structure of this formula, one from the Materials Project in space group I4/mmm, lies 13 meV per atom below the crystal.", "In its magnetic order, a distortion strains the crystal by up to 3.0%, which is averaged out in the structure that is given."]}, "run_times": {"this_property": ["r²SCAN single point with independent-particle optics (8 atoms, 2,304 k-points, 576-point k-mesh for the optics, 111 bands, k·p interpolation between the k-points, spin-polarised): 92 s on 16 vCPUs (AMD EPYC)."]}}